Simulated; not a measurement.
{"series": "Hf0.5Zr0.5O2 with 2 Al on cation sites, 1 anion vacancy and n uncompensated anion vacancies, in a cell of 32 formula units, stress-free", "what_changes": "the number n", "about": "These values are gathered from the members' own records, and the series may have further members that aren't given here. A pair of members is compared in the methods that have both. The methods disagree on it if two put it in opposite orders, each by more than any stated margin, and it's otherwise too close to tell if one is within that margin. Signs are counted likewise. A percentage is null where the mean size is within the margin. Agreement between methods doesn't show that they're right.", "quantities": [{"quantity": "the monoclinic (P2₁/c) phase's energy over the polar phase's, in meV per formula unit", "methods_and_checks": ["DFT, from structures that the learned potential PET-MAD proposed. Each semilocal functional has its own relaxations, and any other method is a single point on those of r²SCAN+rVV10. The nearest checks against measurements follow, for r²SCAN+rVV10. The tetragonal phase's energy over the monoclinic's at 0 K, against the heats of that change in hot HfO2 and ZrO2: 28% too high on 2 values (mark 30%); the change is 98% off. This missed our marks. Whether the dopants with which one lab found a high remanent polarisation (Y, La, Sr, Ba, Nd, Sm and Er) favour polar over monoclinic HfO2, at 6.25%, more than those with a low one (Al, Ga, In, Mg, Co and Ni): 42 of 42 pairs go the right way. This met our marks. The order within either group wasn't tested. Which way HfO2's phases move with more Y, Sr, Ba, Mg or Ce, against experiment: 5 of 6 go the right way. This met our marks. The wrong one is Mg's."], "members": [{"member": "n = 0 (Hf15Zr15Al2O63)", "r²SCAN+rVV10": -33.3, "r²SCAN": -50.0, "PBEsol": -50.6, "LDA": -37.4, "HSE06": -62.3}, {"member": "n = 1 (Hf15Zr15Al2O62)", "r²SCAN+rVV10": -13.5, "r²SCAN": -30.3, "PBEsol": -30.3, "LDA": -16.8, "HSE06": -40.6}, {"member": "n = 2 (Hf15Zr15Al2O61)", "r²SCAN+rVV10": -6.1, "r²SCAN": -23.4, "PBEsol": -24.2, "LDA": -10.2, "HSE06": -34.5}], "agreement": {"margin": 2.0, "all methods": {"on_each_member's_sign": {"agree": 3, "disagree": 0}, "on_each_pair's_order": {"agree": 3, "disagree": 0}}, "r²SCAN against r²SCAN+rVV10": {"on_each_member's_sign": {"agree": 3, "disagree": 0}, "on_each_pair's_order": {"agree": 3, "disagree": 0}, "mean_difference": -16.9, "mean_absolute_difference_as_percent_of_the_mean_size": 96.0, "mean_absolute_difference_in_changes_between_members_as_percent_of_their_mean_size": 2.2}, "PBEsol against r²SCAN+rVV10": {"on_each_member's_sign": {"agree": 3, "disagree": 0}, "on_each_pair's_order": {"agree": 3, "disagree": 0}, "mean_difference": -17.4, "mean_absolute_difference_as_percent_of_the_mean_size": 98.7, "mean_absolute_difference_in_changes_between_members_as_percent_of_their_mean_size": 4.8}, "LDA against r²SCAN+rVV10": {"on_each_member's_sign": {"agree": 3, "disagree": 0}, "on_each_pair's_order": {"agree": 3, "disagree": 0}, "mean_difference": -3.83, "mean_absolute_difference_as_percent_of_the_mean_size": 21.7, "mean_absolute_difference_in_changes_between_members_as_percent_of_their_mean_size": 2.9}, "HSE06 against r²SCAN+rVV10": {"on_each_member's_sign": {"agree": 3, "disagree": 0}, "on_each_pair's_order": {"agree": 3, "disagree": 0}, "mean_difference": -28.2, "mean_absolute_difference_as_percent_of_the_mean_size": 159.7, "mean_absolute_difference_in_changes_between_members_as_percent_of_their_mean_size": 7.0}}}, {"quantity": "the tetragonal (P4₂/nmc) phase's energy over the polar phase's, in meV per formula unit", "methods_and_checks": ["DFT, from structures that the learned potential PET-MAD proposed. Each semilocal functional has its own relaxations, and any other method is a single point on those of r²SCAN+rVV10. The nearest checks against measurements follow, for r²SCAN+rVV10. The tetragonal phase's energy over the monoclinic's at 0 K, against the heats of that change in hot HfO2 and ZrO2: 28% too high on 2 values (mark 30%); the change is 98% off. This missed our marks. Whether the dopants with which one lab found a high remanent polarisation (Y, La, Sr, Ba, Nd, Sm and Er) favour polar over monoclinic HfO2, at 6.25%, more than those with a low one (Al, Ga, In, Mg, Co and Ni): 42 of 42 pairs go the right way. This met our marks. The order within either group wasn't tested. Which way HfO2's phases move with more Y, Sr, Ba, Mg or Ce, against experiment: 5 of 6 go the right way. This met our marks. The wrong one is Mg's."], "members": [{"member": "n = 0 (Hf15Zr15Al2O63)", "note": "Its own record lists a doubt. Of the Hf and Zr that could have eight bonds in the tetragonal cell, fewer keep them in r²SCAN (50%) than in r²SCAN+rVV10 (80%). So that cell has distorted there, and part of the difference between the functionals is one of structure.", "r²SCAN+rVV10": 13.8, "PBEsol": 15.1, "LDA": 5.5, "HSE06": 16.6}, {"member": "n = 1 (Hf15Zr15Al2O62)", "note": "Its own record lists a doubt. Of the Hf and Zr that could have eight bonds in the tetragonal cell, fewer keep them in r²SCAN (67%) than in r²SCAN+rVV10 (93%). So that cell has distorted there, and part of the difference between the functionals is one of structure.", "r²SCAN+rVV10": 22.2, "PBEsol": 23.4, "LDA": 13.7, "HSE06": 24.2}, {"member": "n = 2 (Hf15Zr15Al2O61)", "r²SCAN+rVV10": 19.2, "r²SCAN": 19.9, "PBEsol": 21.5, "LDA": 12.4, "HSE06": 20.1}]}, {"quantity": "the polar phase's gap, in eV", "methods_and_checks": ["DFT, from structures that the learned potential PET-MAD proposed. Each semilocal functional has its own relaxations, and any other method is a single point on those of r²SCAN+rVV10. The gap counts a defect's level. The nearest checks against measurements follow. The HSE06 gap, against a film of Hf0.5Zr0.5O2: 6% too high on 1 value (mark 10%). This met our marks."], "members": [{"member": "n = 0 (Hf15Zr15Al2O63)", "r²SCAN+rVV10": 4.05, "r²SCAN": 4.07, "PBEsol": 3.6, "LDA": 3.61, "HSE06": 5.17}, {"member": "n = 1 (Hf15Zr15Al2O62)", "r²SCAN+rVV10": 1.55, "r²SCAN": 1.57, "PBEsol": 1.23, "LDA": 1.18, "HSE06": 2.14}, {"member": "n = 2 (Hf15Zr15Al2O61)", "r²SCAN+rVV10": 1.56, "r²SCAN": 1.55, "PBEsol": 1.23, "LDA": 1.18, "HSE06": 2.21}], "agreement": {"margin": 0.03, "all methods": {"on_each_member's_sign": {"agree": 3, "disagree": 0}, "on_each_pair's_order": {"agree": 2, "disagree": 0, "too_close_to_tell": 1}}, "r²SCAN against r²SCAN+rVV10": {"on_each_member's_sign": {"agree": 3, "disagree": 0}, "on_each_pair's_order": {"agree": 2, "disagree": 0, "too_close_to_tell": 1}, "mean_difference": 0.01, "mean_absolute_difference_as_percent_of_the_mean_size": 0.7, "mean_absolute_difference_in_changes_between_members_as_percent_of_their_mean_size": 1.2}, "PBEsol against r²SCAN+rVV10": {"on_each_member's_sign": {"agree": 3, "disagree": 0}, "on_each_pair's_order": {"agree": 2, "disagree": 0, "too_close_to_tell": 1}, "mean_difference": -0.367, "mean_absolute_difference_as_percent_of_the_mean_size": 15.4, "mean_absolute_difference_in_changes_between_members_as_percent_of_their_mean_size": 5.2}, "LDA against r²SCAN+rVV10": {"on_each_member's_sign": {"agree": 3, "disagree": 0}, "on_each_pair's_order": {"agree": 2, "disagree": 0, "too_close_to_tell": 1}, "mean_difference": -0.397, "mean_absolute_difference_as_percent_of_the_mean_size": 16.6, "mean_absolute_difference_in_changes_between_members_as_percent_of_their_mean_size": 2.8}, "HSE06 against r²SCAN+rVV10": {"on_each_member's_sign": {"agree": 3, "disagree": 0}, "on_each_pair's_order": {"agree": 2, "disagree": 0, "too_close_to_tell": 1}, "mean_difference": 0.787, "mean_absolute_difference_as_percent_of_the_mean_size": 33.0, "mean_absolute_difference_in_changes_between_members_as_percent_of_their_mean_size": 21.2}}}, {"quantity": "the barrier to uniform reversal by the tetragonal structure, in meV per formula unit", "methods_and_checks": ["DFT, from structures that the learned potential PET-MAD proposed. Each semilocal functional has its own relaxations, and any other method is a single point on those of r²SCAN+rVV10. A barrier is its top over the starting state, so it leaves out the larger climb from any lower structure on the way. Barriers have no measured values. The nearest checks against measurements follow, for r²SCAN+rVV10. The steepest slope of a uniform reversal's energy against its polarisation, on the route where it's least, against the coercive fields along c of (111) HfO2 films with Ce, Y or Zr: 7.7 times as large on 5 values (mark 50%). This missed our marks. Films switch by nuclei and moving walls."], "members": [{"member": "n = 0 (Hf15Zr15Al2O63)", "r²SCAN+rVV10": 49.2, "r²SCAN": 45.8, "PBEsol": 45.9, "LDA": 48.1, "HSE06": 44.7}, {"member": "n = 1 (Hf15Zr15Al2O62)", "r²SCAN+rVV10": 62.9, "r²SCAN": 60.5, "PBEsol": 62.1, "LDA": 64.0, "HSE06": 60.0}, {"member": "n = 2 (Hf15Zr15Al2O61)", "r²SCAN+rVV10": 67.3, "r²SCAN": 64.1, "PBEsol": 64.7, "LDA": 68.8, "HSE06": 63.5}], "agreement": {"margin": 2.0, "all methods": {"on_each_member's_sign": {"agree": 3, "disagree": 0}, "on_each_pair's_order": {"agree": 3, "disagree": 0}}, "r²SCAN against r²SCAN+rVV10": {"on_each_member's_sign": {"agree": 3, "disagree": 0}, "on_each_pair's_order": {"agree": 3, "disagree": 0}, "mean_difference": -3.0, "mean_absolute_difference_as_percent_of_the_mean_size": 5.0, "mean_absolute_difference_in_changes_between_members_as_percent_of_their_mean_size": 5.5}, "PBEsol against r²SCAN+rVV10": {"on_each_member's_sign": {"agree": 3, "disagree": 0}, "on_each_pair's_order": {"agree": 3, "disagree": 0}, "mean_difference": -2.23, "mean_absolute_difference_as_percent_of_the_mean_size": 3.7, "mean_absolute_difference_in_changes_between_members_as_percent_of_their_mean_size": 13.8}, "LDA against r²SCAN+rVV10": {"on_each_member's_sign": {"agree": 3, "disagree": 0}, "on_each_pair's_order": {"agree": 3, "disagree": 0}, "mean_difference": 0.5, "mean_absolute_difference_as_percent_of_the_mean_size": 2.1, "mean_absolute_difference_in_changes_between_members_as_percent_of_their_mean_size": 14.4}, "HSE06 against r²SCAN+rVV10": {"on_each_member's_sign": {"agree": 3, "disagree": 0}, "on_each_pair's_order": {"agree": 3, "disagree": 0}, "mean_difference": -3.73, "mean_absolute_difference_as_percent_of_the_mean_size": 6.2, "mean_absolute_difference_in_changes_between_members_as_percent_of_their_mean_size": 8.8}}}, {"quantity": "the barrier to uniform reversal across the cation planes, in meV per formula unit", "methods_and_checks": ["DFT, from structures that the learned potential PET-MAD proposed. Each semilocal functional has its own relaxations, and any other method is a single point on those of r²SCAN+rVV10. A barrier is its top over the starting state, so it leaves out the larger climb from any lower structure on the way. Barriers have no measured values. The nearest checks against measurements follow, for r²SCAN+rVV10. The steepest slope of a uniform reversal's energy against its polarisation, on the route where it's least, against the coercive fields along c of (111) HfO2 films with Ce, Y or Zr: 7.7 times as large on 5 values (mark 50%). This missed our marks. Films switch by nuclei and moving walls."], "members": [{"member": "n = 0 (Hf15Zr15Al2O63)", "r²SCAN+rVV10": 141.4, "r²SCAN": 154.7, "PBEsol": 140.3, "LDA": 136.0, "HSE06": 170.8}, {"member": "n = 1 (Hf15Zr15Al2O62)", "r²SCAN+rVV10": 143.9, "r²SCAN": 155.8, "PBEsol": 141.9, "LDA": 137.7, "HSE06": 170.9}, {"member": "n = 2 (Hf15Zr15Al2O61)", "r²SCAN+rVV10": 142.5, "r²SCAN": 154.6, "PBEsol": 138.6, "LDA": 133.3, "HSE06": 169.9}], "agreement": {"margin": 2.0, "all methods": {"on_each_member's_sign": {"agree": 3, "disagree": 0}, "on_each_pair's_order": {"agree": 0, "disagree": 0, "too_close_to_tell": 3}}, "r²SCAN against r²SCAN+rVV10": {"on_each_member's_sign": {"agree": 3, "disagree": 0}, "on_each_pair's_order": {"agree": 0, "disagree": 0, "too_close_to_tell": 3}, "mean_difference": 12.4, "mean_absolute_difference_as_percent_of_the_mean_size": 8.7, "mean_absolute_difference_in_changes_between_members_as_percent_of_their_mean_size": null}, "PBEsol against r²SCAN+rVV10": {"on_each_member's_sign": {"agree": 3, "disagree": 0}, "on_each_pair's_order": {"agree": 0, "disagree": 0, "too_close_to_tell": 3}, "mean_difference": -2.33, "mean_absolute_difference_as_percent_of_the_mean_size": 1.6, "mean_absolute_difference_in_changes_between_members_as_percent_of_their_mean_size": null}, "LDA against r²SCAN+rVV10": {"on_each_member's_sign": {"agree": 3, "disagree": 0}, "on_each_pair's_order": {"agree": 0, "disagree": 0, "too_close_to_tell": 3}, "mean_difference": -6.93, "mean_absolute_difference_as_percent_of_the_mean_size": 4.9, "mean_absolute_difference_in_changes_between_members_as_percent_of_their_mean_size": null}, "HSE06 against r²SCAN+rVV10": {"on_each_member's_sign": {"agree": 3, "disagree": 0}, "on_each_pair's_order": {"agree": 0, "disagree": 0, "too_close_to_tell": 3}, "mean_difference": 27.9, "mean_absolute_difference_as_percent_of_the_mean_size": 19.6, "mean_absolute_difference_in_changes_between_members_as_percent_of_their_mean_size": null}}}, {"quantity": "the polarisation that reverses by the tetragonal structure, in μC/cm²", "methods_and_checks": ["DFT, from structures that the learned potential PET-MAD proposed. Each semilocal functional has its own relaxations, and any other method is a single point on those of r²SCAN+rVV10. The nearest checks against measurements follow, for r²SCAN+rVV10. The polarisation by the tetragonal route, against spontaneous ones inferred from Y-doped HfO2 films: 12% off on 3 values (mark 20%). This met our marks. That polarisation, against √3 times the remanent one of (111) HfO2 films with Ce, Y or Zr: 2.1 times as large on 5 values (mark 20%); the changes are 46% off; 2 of 2 go the right way. This missed our marks. A remanent value counts only the part of a film that is polar and switches."], "members": [{"member": "n = 0 (Hf15Zr15Al2O63)", "r²SCAN+rVV10": 43.1, "r²SCAN": 40.6, "PBEsol": 44.4, "LDA": 47.0}, {"member": "n = 1 (Hf15Zr15Al2O62)", "r²SCAN+rVV10": 49.9, "r²SCAN": 47.7, "PBEsol": 51.1, "LDA": 53.3}, {"member": "n = 2 (Hf15Zr15Al2O61)", "r²SCAN+rVV10": 51.1, "r²SCAN": 48.2, "PBEsol": 51.9, "LDA": 54.2}], "agreement": {"margin": 0.3, "all methods": {"on_each_member's_sign": {"agree": 3, "disagree": 0}, "on_each_pair's_order": {"agree": 3, "disagree": 0}}, "r²SCAN against r²SCAN+rVV10": {"on_each_member's_sign": {"agree": 3, "disagree": 0}, "on_each_pair's_order": {"agree": 3, "disagree": 0}, "mean_difference": -2.53, "mean_absolute_difference_as_percent_of_the_mean_size": 5.3, "mean_absolute_difference_in_changes_between_members_as_percent_of_their_mean_size": 8.8}, "PBEsol against r²SCAN+rVV10": {"on_each_member's_sign": {"agree": 3, "disagree": 0}, "on_each_pair's_order": {"agree": 3, "disagree": 0}, "mean_difference": 1.1, "mean_absolute_difference_as_percent_of_the_mean_size": 2.3, "mean_absolute_difference_in_changes_between_members_as_percent_of_their_mean_size": 6.2}, "LDA against r²SCAN+rVV10": {"on_each_member's_sign": {"agree": 3, "disagree": 0}, "on_each_pair's_order": {"agree": 3, "disagree": 0}, "mean_difference": 3.47, "mean_absolute_difference_as_percent_of_the_mean_size": 7.2, "mean_absolute_difference_in_changes_between_members_as_percent_of_their_mean_size": 10.0}}}, {"quantity": "the polarisation that reverses across the cation planes, in μC/cm²", "methods_and_checks": ["DFT, from structures that the learned potential PET-MAD proposed. Each semilocal functional has its own relaxations, and any other method is a single point on those of r²SCAN+rVV10. The nearest checks against measurements follow, for r²SCAN+rVV10. The polarisation by the tetragonal route, against spontaneous ones inferred from Y-doped HfO2 films: 12% off on 3 values (mark 20%). This met our marks. That polarisation, against √3 times the remanent one of (111) HfO2 films with Ce, Y or Zr: 2.1 times as large on 5 values (mark 20%); the changes are 46% off; 2 of 2 go the right way. This missed our marks. A remanent value counts only the part of a film that is polar and switches."], "members": [{"member": "n = 0 (Hf15Zr15Al2O63)", "r²SCAN+rVV10": 72.8, "r²SCAN": 74.4, "PBEsol": 71.6, "LDA": 71.3}, {"member": "n = 1 (Hf15Zr15Al2O62)", "r²SCAN+rVV10": 71.5, "r²SCAN": 73.2, "PBEsol": 70.3, "LDA": 69.9}, {"member": "n = 2 (Hf15Zr15Al2O61)", "r²SCAN+rVV10": 70.9, "r²SCAN": 72.7, "PBEsol": 69.6, "LDA": 69.2}], "agreement": {"margin": 0.3, "all methods": {"on_each_member's_sign": {"agree": 3, "disagree": 0}, "on_each_pair's_order": {"agree": 3, "disagree": 0}}, "r²SCAN against r²SCAN+rVV10": {"on_each_member's_sign": {"agree": 3, "disagree": 0}, "on_each_pair's_order": {"agree": 3, "disagree": 0}, "mean_difference": 1.7, "mean_absolute_difference_as_percent_of_the_mean_size": 2.4, "mean_absolute_difference_in_changes_between_members_as_percent_of_their_mean_size": 10.5}, "PBEsol against r²SCAN+rVV10": {"on_each_member's_sign": {"agree": 3, "disagree": 0}, "on_each_pair's_order": {"agree": 3, "disagree": 0}, "mean_difference": -1.23, "mean_absolute_difference_as_percent_of_the_mean_size": 1.7, "mean_absolute_difference_in_changes_between_members_as_percent_of_their_mean_size": 5.3}, "LDA against r²SCAN+rVV10": {"on_each_member's_sign": {"agree": 3, "disagree": 0}, "on_each_pair's_order": {"agree": 3, "disagree": 0}, "mean_difference": -1.6, "mean_absolute_difference_as_percent_of_the_mean_size": 2.2, "mean_absolute_difference_in_changes_between_members_as_percent_of_their_mean_size": 10.5}}}]}